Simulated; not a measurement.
{"formula": "NaCu2(SeO4)2(OH)2", "space_group": "C2/m", "property": "a calculation that gave no result", "of": {"calculation": "a fit to the energies of spin orders", "settings": {"transition": "Néel"}}, "method": {"name": "a fit to the energies of spin orders, for the crystal as relaxed in r²SCAN", "program": "The DFT code for the ground state"}, "notes": ["The remaining notes are on the crystal's structure and ground state.", "r²SCAN can choose the wrong magnetic order, or give one to a crystal that really has none."], "caution": "The crystal's structure or ground state is in some doubt; see the notes after the results.", "structure": {"cell": {"a": 9.377, "b": 6.232, "c": 7.803, "beta": 121.88}, "sites": [["Na", "2a", 0, 0, 0], ["Cu", "4f", 0.25, 0.25, 0.5], ["H", "4i", 0.2112, 0, 0.6981], ["Se", "4i", 0.4151, 0, 0.1946], ["O", "4i", 0.1716, 0, 0.5539], ["O", "4i", 0.276, 0, 0.956], ["O", "4i", 0.3195, 0, 0.3201], ["O", "8j", 0.0364, 0.2812, 0.2493]], "relaxed_in": "r²SCAN", "starting_structure": "a calculated one from the Materials Project"}, "ground_state": {"method": "r²SCAN", "program": "dft", "energy_above_hull_meV_per_atom": 27, "magnetic_order": "antiferromagnetic"}, "notes_on_the_results": {"notes": ["Like atoms have unlike moments in this crystal, so its orders don't differ by their spins' directions alone.", "The remaining notes are on the crystal's structure and ground state.", "In its magnetic order, a distortion strains the crystal by up to 1.2% and shifts atoms by up to 0.06 Å, which is averaged out in the structure that is given.", "Without a U, the gap in r²SCAN of a compound with moments on an open d shell can be several times too narrow."]}}